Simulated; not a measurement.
{"formula": "Ta2NbP", "space_group": "Cmcm", "property": "electric field gradients and quadrupole couplings", "method": {"name": "r²SCAN", "program": "dft", "known_error": "In our tests on 74 crystals, 83 quadrupole couplings of various elements lay typically 10% from the measured ones, and within 25% four times in five, though small ones can be far off."}, "notes": ["The gradients are for atoms at rest. Vzz is the tensor's principal value of largest size. A coupling is the size of eQVzz/h, for the isotope's tabulated quadrupole moment Q (Stone, IAEA, INDC(NDS)-0833, 2021).", "Spin–orbit coupling is left out, which can move the gradients at and beside Ta. In our tests it moved some heavy elements' by next to nothing, and Bi's in Bi₂Se₃ by over half."], "caution": "Some of these results are doubtful; see the notes after them.", "structure": {"cell": {"a": 3.429, "b": 9.646, "c": 7.94}, "sites": [["Ta", "8f", 0, 0.1431, 0.0544], ["Nb", "4c", 0, 0.4549, 0.25], ["P", "4c", 0, 0.7449, 0.25]], "relaxed_in": "r²SCAN", "starting_structure": "a calculated one from the Alexandria database"}, "values": {"sites": {"Ta": {"Vzz_1e21_V_per_m2": -13.2, "asymmetry": 0.38, "isotope": "181Ta", "quadrupole_coupling_size_MHz": 1008, "highest_NQR_line_MHz": 213}, "Nb": {"Vzz_1e21_V_per_m2": 4.96, "asymmetry": 0.63, "Vzz_axis": "along b (towards a neighbouring P)", "isotope": "93Nb", "quadrupole_coupling_size_MHz": 38.4, "highest_NQR_line_MHz": 6.18}, "P": {"Vzz_1e21_V_per_m2": 2.18, "asymmetry": 0.53}}}, "ground_state": {"method": "r²SCAN", "program": "dft", "energy_above_hull_meV_per_atom": 13, "magnetic_order": "none"}, "notes_on_the_results": {"notes": ["By Löwdin's projections, Nb's d orbitals hold 4.36 electrons, and dxy + dx²−y² − (dxz + dyz)/2 − dz² is +0.10, with z along the axis of Vzz. These counts move charge from anions to cations, so they compare only between sites with like neighbours, and to about 0.03 electron. A positive imbalance makes Vzz more positive, but uneven p orbitals, which aren't counted, often outweigh it.", "At Ta and P, a coarser mesh of k-points may change the gradient by up to a quarter, or by 0.04 × 10²¹ V/m² where it is small."]}, "run_times": {"this_property": ["r²SCAN single point with electric field gradients, 2 runs (8 atoms): 9 s (1,500 k-points) and 16 s (3,024 k-points) on 16 vCPUs (AMD EPYC).", "r²SCAN single point (8 atoms, 750 k-points): 22 s on 4 vCPUs (AMD EPYC).", "Together these used 8.1 vCPU-minutes."]}}